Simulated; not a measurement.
{"formula": "Cs2In7Bi", "space_group": "P-4m2", "property": "electric field gradients and quadrupole couplings", "method": {"name": "r²SCAN", "program": "dft", "known_error": "In our tests on 74 crystals, 83 quadrupole couplings of various elements lay typically 10% from the measured ones, and within 25% four times in five, though small ones can be far off."}, "notes": ["The gradients are for atoms at rest. Vzz is the tensor's principal value of largest size. A coupling is the size of eQVzz/h, for the isotope's tabulated quadrupole moment Q (Stone, IAEA, INDC(NDS)-0833, 2021, and for Bi arXiv:2503.19488). A site's number counts its element's sites in the structure's order. The gradients are calculated with harder PAW data than usual, which can change the gradients at elements other than Bi by about a tenth.", "Spin–orbit coupling is left out, which can move the gradients at and beside In and Bi. In our tests it moved some heavy elements' by next to nothing, and Bi's in Bi₂Se₃ by over half."], "values": {"sites": {"Cs": {"Vzz_1e21_V_per_m2": -2.0, "asymmetry": 0.77, "isotope": "133Cs", "quadrupole_coupling_size_MHz": 0.166, "highest_NQR_line_MHz": 0.033}, "In1": {"Vzz_1e21_V_per_m2": -6.93, "asymmetry": 0.0, "isotope": "115In", "quadrupole_coupling_size_MHz": 129, "highest_NQR_line_MHz": 21.6}, "In2": {"Vzz_1e21_V_per_m2": -6.85, "asymmetry": 0.0, "isotope": "115In", "quadrupole_coupling_size_MHz": 128, "highest_NQR_line_MHz": 21.3}, "In3": {"Vzz_1e21_V_per_m2": -11.3, "asymmetry": 0.0, "isotope": "115In", "quadrupole_coupling_size_MHz": 211, "highest_NQR_line_MHz": 35.2}, "In4": {"Vzz_1e21_V_per_m2": 9.41, "asymmetry": 0.66, "isotope": "115In", "quadrupole_coupling_size_MHz": 176, "highest_NQR_line_MHz": 28.2}, "In5": {"Vzz_1e21_V_per_m2": -1.32, "asymmetry": 0.52, "isotope": "115In", "quadrupole_coupling_size_MHz": 24.7, "highest_NQR_line_MHz": 4.03}, "Bi": {"Vzz_1e21_V_per_m2": -48.0, "asymmetry": 0.0, "Vzz_axis": "along c", "isotope": "209Bi", "quadrupole_coupling_size_MHz": 490, "highest_NQR_line_MHz": 81.6}}}, "structure": {"cell": {"a": 5.225, "c": 12.381}, "sites": [["Cs", "2g", 0, 0.5, 0.2487], ["In", "1a", 0, 0, 0], ["In", "1b", 0.5, 0.5, 0], ["In", "1c", 0.5, 0.5, 0.5], ["In", "2g", 0, 0.5, 0.6356], ["In", "2g", 0, 0.5, 0.8748], ["Bi", "1d", 0, 0, 0.5]], "relaxed_in": "r²SCAN", "starting_structure": "a calculated one from the Alexandria database"}, "ground_state": {"method": "r²SCAN", "program": "dft", "energy_above_hull_meV_per_atom": 22, "magnetic_order": "none"}, "notes_on_the_results": {"notes": ["By Löwdin's projections, Bi's p orbital along the axis of Vzz holds 1.17 electrons, and the two across it 0.97 each on average. These counts move charge from anions to cations, so they compare only between sites with like neighbours, and to about 0.03 electron. In our tests an imbalance of under 0.2 electron followed the gradient poorly.", "At Cs, In1, In2, In3, In4 and In5, a coarser mesh of k-points may change the gradient by up to a quarter, or by 0.04 × 10²¹ V/m² where it is small."]}, "run_times": {"this_property": ["r²SCAN single point with electric field gradients, 2 runs (10 atoms, 800 eV cutoff): 95 s (576 k-points) and 2.6 min (1,210 k-points) on 16 vCPUs (Intel Xeon).", "r²SCAN single point (10 atoms, 256 k-points): 53 s on 4 vCPUs (Intel Xeon).", "Together these used 71 vCPU-minutes."]}}